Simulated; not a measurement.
{"formula": "CeTm4N5", "space_group": "I4/m", "property": "relaxed structure and formation energy", "method": {"name": "r²SCAN", "program": "our DFT code", "known_error": "On compounds of trivalent lanthanides with 4f in the core in our tests, it missed measured volumes by 1.5% and five formation enthalpies by 0.1 eV per atom on average. Its competing phases and elements may have used any of our builds. Put on one zero, their energies agreed within 0.13 meV per atom in nine of ten, but about one magnetic run in fifty ended in another state."}, "notes": ["A learned potential took the relaxation's first steps, and DFT finished it. No distortion of lower symmetry was looked for, except any that an order of spins or orbitals brings, so the crystal may be unstable against one.", "The hull is built from a list of measured and predicted phases of these elements, in the same method. Most of those were relaxed by a learned potential and then loosely by DFT, which in a few left the potential's cell as it was.", "The states at the Fermi level are averaged over about 0.1 eV.", "A label such as N1 counts that element's sites, in the structure's order.", "Our list of phases has no other structure of this formula, so none was compared.", "Tm is calculated as trivalent, with its 4f electrons held in the core, so their moment and levels are left out. Its PAW file is pslibrary's, regenerated with an added f projector that was set by agreement with VASP.", "Holding 4f in the core leaves false steps in formation energy from one lanthanide to the next. The energy above the hull mostly cancels these steps. r²SCAN leaves the 4f electron of trivalent Ce at the Fermi level, which can make an insulator a metal. A partly filled 4f shell has several states in r²SCAN, and a calculation can end in one that is up to 0.1 eV per atom above the lowest. A frozen 4f shell overstates the lanthanides' contraction.", "The moment on Ce is the spin alone, without the orbital moment, which opposes the spin and is usually larger."], "caution": "Some of these results are doubtful; see the notes after them.", "structure": {"cell": {"a": 7.652, "c": 4.835}, "sites": [["Ce", "2a", 0, 0, 0], ["Tm", "8h", 0.1973, 0.4, 0], ["N", "2b", 0, 0, 0.5], ["N", "8h", 0.1001, 0.6961, 0]], "relaxed_in": "r²SCAN", "before_relaxation": {"source": "a calculated one from the Alexandria database", "space_group": "I4/m", "cell": {"a": 7.68, "c": 4.854}, "sites": [["Ce", "2a", 0, 0, 0], ["Tm", "8h", 0.1974, 0.4, 0], ["N", "2b", 0, 0, 0.5], ["N", "8h", 0.0991, 0.6984, 0]]}}, "values": {"formation_energy_eV_per_atom": -2.015, "energy_above_hull_meV_per_atom": 33, "band_gap_eV": 0.0, "states_at_fermi_level_per_eV_per_atom": 0.46, "unenhanced_sommerfeld_coefficient_mJ_per_K2_per_mol_of_atoms": 1.08, "density_g_per_cm3": 10.39, "volume_Å3_per_atom": 14.16, "magnetic_order_without_the_4f_moments_of_Tm": "ferromagnetic", "kind_of_order_is_decided_in_this_method": false, "net_moment_without_the_4f_moments_of_Tm_μB_per_formula_unit": 0.4, "dimensions_of_bonding": 3, "is_polar": false, "nearest_neighbours_Å": {"Tm–N": 2.38, "Ce–N": 2.42}, "neighbours": {"Ce": "6 N (2 at 2.42 and 4 at 2.45 Å) and 12 Tm (4 at 3.41 and 8 at 3.43 Å) [CeN₆ octahedron]", "Tm": "6 N at 2.38 to 2.44 Å, 9 Tm at 3.38 to 3.45 Å and 3 Ce (1 at 3.41 and 2 at 3.43 Å) [TmN₆ octahedron]", "N1": "2 Ce at 2.42 Å and 4 Tm at 2.44 Å", "N2": "5 Tm at 2.38 to 2.44 Å and 1 Ce at 2.45 Å"}, "lowest_mixture_of_other_formulas": [{"formula": "TmN", "space_group": "Fm-3m", "share_of_atoms": 0.8, "formation_energy_eV_per_atom": -2.136, "structure_is_from": "the Materials Project"}, {"formula": "CeN", "space_group": "Fm-3m", "share_of_atoms": 0.2, "formation_energy_eV_per_atom": -1.7, "structure_is_from": "the Materials Project"}], "energy_above_that_mixture_meV_per_atom": 33}, "notes_on_the_results": {"notes": ["Another state ties with parallel spins, which are shown by convention.", "Through its 6 N, Ce shares edges with 12 Tm, and corners with 2 Ce (Ce–N–Ce 180°) and 4 Tm. Through its 6 N, Tm shares edges with 3 Ce and 9 Tm, and corners with 1 Ce and 5 Tm (Tm–N–Tm 178 to 180°).", "The formation energy is relative to fcc Ce, hcp Tm (taken without spin, though weak 5d moments would lower that metal by about 25 meV per atom in r²SCAN with 4f frozen) and N₂ molecules.", "The magnetic order is undecided, since the lowest states are too close to rank with confidence. DFT often gives a metal weak moments, outside its 4f shells, that the real one lacks, so this one's may not be real. In the real crystal, ordered 4f spins can induce such weak moments, and set their order."]}, "run_times": {"relaxation_and_ground_state": ["The learned potential PET-OMat, first guess at the structure, which DFT may not use (10 atoms): 8 s on 4 vCPUs (AMD EPYC).", "Our DFT code, r²SCAN single point, 10 runs (10 atoms): from 8 s (256 k-points, light settings) to 40 s (640 k-points) on 4 vCPUs, summing to 2.7 min.", "Our DFT code, r²SCAN single point, 5 runs (spin-polarised): from 9 s (20 atoms, 128 k-points, light settings) to 43 s (20 atoms, 320 k-points) on 16 vCPUs, summing to 2.4 min.", "Our DFT code, r²SCAN relaxation, 2 runs (10 atoms): 9 s (256 k-points, 4 steps) and 22 s (320 k-points, spin-polarised, 8 steps) on 16 vCPUs (Intel Xeon).", "Our DFT code, r²SCAN single point with band energies (10 atoms, 640 k-points, bands at 201 k-points, spin-polarised): 35 s on 16 vCPUs (Intel Xeon).", "Together these used 67 vCPU-minutes."]}}